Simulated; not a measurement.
{"formula": "CrN2Se2", "space_group": "C2/m", "property": "relaxed structure and formation energy", "method": {"name": "r²SCAN+rVV10", "program": "dft", "known_error": "On layered crystals in our tests, it missed measured formation enthalpies by 0.08 eV per atom and volumes by 1.9% on average. Its competing phases and elements may have used any of our builds. Put on one zero, their energies agreed within 0.13 meV per atom in nine of ten, but about one magnetic run in fifty ended in another state."}, "notes": ["A learned potential took the relaxation's first steps, and DFT finished it. No distortion of lower symmetry was looked for, except any that an order of spins or orbitals brings, so the crystal may be unstable against one.", "The hull is built from a list of measured and predicted phases of these elements, in the same method. Most of those were relaxed by a learned potential and then loosely by DFT, which in a few left the potential's cell as it was.", "In our tests the cohesive energies of 22 transition metals missed by 0.4 eV per atom on average, and a compound carries its elements' errors in proportion.", "Our list of phases has no other structure of this formula, so none was compared.", "r²SCAN+rVV10 can give a metal moments that are too large, or that the real one lacks, and can choose the wrong order."], "caution": "Some of these results are doubtful; see the notes after them.", "structure": {"cell": {"a": 5.862, "b": 3.344, "c": 10.362, "beta": 96.45}, "sites": [["Cr", "2a", 0, 0, 0], ["N", "4i", 0.4489, 0, 0.4525], ["Se", "4i", 0.3011, 0, 0.8496]], "relaxed_in": "r²SCAN+rVV10", "before_relaxation": {"source": "a calculated one from the Alexandria database", "space_group": "C2/m", "cell": {"a": 6.021, "b": 3.477, "c": 11.69, "beta": 98.83}, "sites": [["Cr", "2a", 0, 0, 0], ["N", "4i", 0.4708, 0, 0.4524], ["Se", "4i", 0.295, 0, 0.8714]]}}, "values": {"formation_energy_eV_per_atom": -0.377, "energy_above_hull_meV_per_atom": 59, "cohesive_energy_eV_per_atom": 4.13, "band_gap_eV": 0.0, "states_at_fermi_level_per_eV_per_atom": 0.08, "unenhanced_sommerfeld_coefficient_mJ_per_K2_per_mol_of_atoms": 0.19, "density_g_per_cm3": 3.92, "volume_Å3_per_atom": 20.18, "magnetic_order": "antiferromagnetic", "kind_of_order_is_decided_in_this_method": true, "net_moment_μB_per_formula_unit": 0.0, "dimensions_of_bonding": 2, "is_polar": false, "nearest_neighbours_Å": {"N–N": 1.09, "Cr–Se": 2.48}, "neighbours": {"Cr": "6 Se (2 at 2.48 and 4 at 2.49 Å) [CrSe₆ octahedron, angles 85 to 95°]", "N": "1 N at 1.09 Å", "Se": "3 Cr (1 at 2.48 and 2 at 2.49 Å)"}, "shortest_distances_of_other_pairs_Å": {"Cr–Cr": 3.34}, "lowest_mixture_of_other_formulas": [{"formula": "Cr2Se3", "space_group": "R-3", "share_of_atoms": 0.5, "formation_energy_eV_per_atom": -0.834, "structure_is_from": "the Materials Project"}, {"formula": "N2", "space_group": "P4_2/mnm", "share_of_atoms": 0.4, "formation_energy_eV_per_atom": -0.047, "structure_is_from": "the Materials Project"}, {"formula": "Se", "share_of_atoms": 0.1}], "energy_above_that_mixture_meV_per_atom": 59}, "notes_on_the_results": {"notes": ["The states at the Fermi level are averaged over about 0.1 eV. Its bands overlap so little that this average may be what gives it most of them, so they and the Sommerfeld coefficient are only rough.", "Through its 6 Se, Cr shares edges with 6 Cr. That count leaves out N.", "The strongest bonds, judged by their lengths, form layers and separate N₂ groups, and the shortest contact between those is N–N at 3.12 Å. That joins two of one kind of part, and not parts of different kinds.", "The formation energy is relative to antiferromagnetic bcc Cr, N₂ molecules and trigonal Se.", "In its magnetic order, a distortion shifts atoms by up to 0.07 Å, which is averaged out in the structure that is given. Before that averaging, Cr has 6 Se (2 at 2.46, 2 at 2.48 and 2 at 2.51 Å).", "Any gap is under 0.05 eV, as the valence and conduction bands touch or nearly do. They are at most 0.01 eV apart.", "Its bands, in r²SCAN+rVV10, touch or overlap only slightly, and that functional can close a real gap."]}, "run_times": {"relaxation_and_ground_state": ["The learned potential PET-OMat, first guess at the structure, which DFT may not use (5 atoms): 13 s on 4 vCPUs (Intel Xeon).", "r²SCAN+rVV10 single point, 2 runs (5 atoms): 10 s (80 k-points, spin-polarised) and 13 s (480 k-points, light settings) on 4 vCPUs (AMD EPYC).", "r²SCAN+rVV10 single point, 17 runs (spin-polarised, light settings): from 7 s (5 atoms, 480 k-points) to 22 s (20 atoms, 144 k-points) on 16 vCPUs (AMD EPYC), summing to 3.1 min.", "r²SCAN+rVV10 relaxation, 15 runs (spin-polarised): from 9 s (5 atoms, 363 k-points, 2 steps) to 63 s (20 atoms, 240 k-points, 6 steps) on 16 vCPUs (AMD EPYC), summing to 7.1 min.", "r²SCAN+rVV10 single point with band energies, 3 runs (20 atoms, 240 k-points, spin-polarised): from 36 s (bands at 10 k-points) to 64 s (bands at 122 k-points) on 16 vCPUs (AMD EPYC), summing to 2.4 min.", "Together these used 3.4 vCPU-hours."]}}